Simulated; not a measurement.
{"formula": "CeScSi3", "space_group": "Cmcm", "property": "orbital make-up of the electronic states", "method": {"name": "r²SCAN, with Löwdin's projections of the states", "program": "our DFT code", "known_error": "In our tests on 61 crystals, our DFT code and VASP agreed within 0.05 eV on a centre and 1 point on a share nine times in ten, but another choice of orbitals often changes a share by 10 to 60% of itself, and typically moves a centre by 0.1 eV, or by 0.3 for an early metal's d and 0.7 for a metal's p."}, "notes": ["Our DFT code projects the states on free atoms' orbitals, made orthogonal by Löwdin's method, and our own script averages over energy, so counts and shares are approximate.", "A shell's centre is the mean energy of the middle 80% of its filled states, over all its element's atoms, and its marks are the means around their 10% and 90% points. Its count includes its share of the bonds, so a formally empty shell has one too.", "Energies are from the Fermi level, and states are counted down to −12 eV, or −17 for Ce 5d, Sc 3d and Si 3p. A shell may have gaps between its marks, so its centre is a mean and needn't be a level. Weight in a distant band can pull a mark far out, and the centre too.", "Densities of states are of both spins, and are converged to about 5%, except beside narrow peaks and in dips. Those at the Fermi level are averaged over about 0.1 eV, so beside a steep edge they take in its tail.", "The rest of the states lies in shells that aren't named, such as most elements' outer s, or in no orbital, as between the atoms. Most metals' empty p shells aren't projected on, so their neighbours' counts and shares take in part of that weight.", "The d shells of Ce and Sc are wide enough to take in part of the neighbours' states, so their weight in the filled states and at the Fermi level can be too high.", "These states are calculated without spin–orbit coupling, which would split Ce 4f.", "The remaining notes are on the crystal's structure and ground state.", "r²SCAN leaves the 4f electron of trivalent Ce at the Fermi level, which can make an insulator a metal. A partly filled 4f shell has several states in r²SCAN, and a calculation can end in one that is up to 0.1 eV per atom above the lowest.", "r²SCAN can give a metal moments that are too large, or that the real one lacks, and can choose the wrong order."], "caution": "The crystal's structure or ground state is in some doubt; see the notes after the results.", "values": {"filled_shells": {"Ce 5d": {"electrons_per_atom": 2.6, "centre_eV": -2.86, "lower_mark_eV": -8.7, "upper_mark_eV": -0.6}, "Ce 4f": {"electrons_per_atom": 1.1, "centre_eV": -0.5, "lower_mark_eV": -2.1, "upper_mark_eV": -0.1}, "Sc 3d": {"electrons_per_atom": 1.9, "centre_eV": -1.83, "lower_mark_eV": -5.8, "upper_mark_eV": -0.3}, "Si 3p": {"electrons_per_atom": 2.9, "centre_eV": -3.73, "lower_mark_eV": -7.9, "upper_mark_eV": -1.3}}, "states_at_the_fermi_level_per_eV_per_atom": 0.67, "mean_states_per_eV_per_atom_in_ranges_from_the_fermi_level": {"−1.5 to 0 eV": 0.53, "−0.3 to 0 eV": 0.7, "0 to 0.3 eV": 0.81, "0 to 1.5 eV": 1.86}, "shares_at_the_fermi_level_percent": {"Ce 4f": 45, "Sc 3d": 22, "Si 3p": 15, "Ce 5d": 11, "the rest": 7}, "states_at_the_fermi_level_per_eV_per_atom_of_its_element": {"Ce 5d": 0.38, "Ce 4f": 1.5, "Sc 3d": 0.73, "Si 3p": 0.17}}, "structure": {"cell": {"a": 4.127, "b": 24.176, "c": 3.876}, "sites": [["Ce", "4c", 0, 0.0735, 0.25], ["Sc", "4c", 0, 0.7964, 0.25], ["Si", "4c", 0, 0.3759, 0.25], ["Si", "4c", 0, 0.4736, 0.25], ["Si", "4c", 0, 0.6834, 0.25]], "relaxed_in": "r²SCAN", "starting_structure": "a calculated one from the Alexandria database"}, "ground_state": {"method": "r²SCAN", "program": "our DFT code", "energy_above_hull_meV_per_atom": 23, "magnetic_order": "antiferromagnetic"}, "notes_on_the_results": {"notes": ["Within 1.5 eV of the Fermi level the density of states, per eV and atom and averaged over about 0.1 eV, is highest (3.25) at +1.25 eV. It stays above half of that from +0.48 to +1.43 eV. Within 1.5 eV of the Fermi level it is lowest (0.29) at −1.45 eV.", "The remaining notes are on the crystal's structure and ground state.", "In its magnetic order, a distortion strains the crystal by up to 0.3%, which is averaged out in the structure that is given."]}, "run_times": {"this_property": ["Our DFT code, r²SCAN single point with density of states (20 atoms, 405 k-points, 2,304-point k-mesh for the density of states, spin-polarised): 13 min on 16 vCPUs (Intel Xeon)."]}}